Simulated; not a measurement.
{"formula": "Sc2Ge2O7", "space_group": "C2/m", "property": "point defect", "of": {"defect": "Ge vacancy"}, "method": {"name": "r²SCAN supercell at one k-point, searched from several starting structures in PBEsol, corrected for its size, and set against HSE06's band edges", "program": "VASP 6.6.1, with our DFT code for the band edges and the permittivity, and pydefect 0.10.1 for the correction", "known_error": "This sort of defect wasn't checked systematically, but donors' levels deeper than 0.1 eV were 0.4 eV from measured ones on average, and anion vacancies' 0.6 eV; formation energies were 0.5 eV off for Schottky and Frenkel pairs, nearly all in halides, and a like calculation of neutral oxygen vacancies was 0.8 eV off."}, "notes": ["Charges from +4 to −4 were calculated, in a supercell of 66 atoms whose images lie 9.8 Å apart. There, at one mean-value k-point, away from Γ, VASP relaxed 66 defect structures with PBEsol, and then, with r²SCAN, the best at each charge that the defect held. A relaxation stops, often at its first step in the second functional, once it is predicted to gain under 4 meV more in the first or 8 meV in the second, and that gain is counted. One that runs out of steps may have up to 50 meV left. The size correction (after Kumagai and Oba) uses a static permittivity of 12 to 43 by axis.", "Only the nearest neighbours are listed, so longer bonds may be left out.", "The remaining notes are on the crystal's structure and ground state.", "The gap in r²SCAN is typically 20 to 30% too narrow, by our tests."], "caution": "Some of these results are doubtful; see the notes after them.", "values": {"stable_charges": null, "transition_levels": null, "formation_energy_with_fermi_level_at_valence_band_top_eV": null, "formation_energy_with_fermi_level_in_mid_gap_eV": null}, "structure": {"cell": {"a": 6.569, "b": 8.696, "c": 4.921, "beta": 102.68}, "sites": [["Sc", "4g", 0, 0.3093, 0], ["Ge", "4i", 0.2369, 0, 0.4039], ["O", "2c", 0, 0, 0.5], ["O", "4i", 0.4128, 0, 0.7296], ["O", "8j", 0.2382, 0.1669, 0.2046]], "relaxed_in": "r²SCAN", "starting_structure": "a calculated one from the Open Quantum Materials Database"}, "ground_state": {"method": "r²SCAN", "program": "our DFT code", "energy_above_hull_meV_per_atom": 11, "magnetic_order": "none"}, "notes_on_the_results": {"notes": ["The perfect crystal gains by a distortion that a defect or a carrier set off in another calculation, so it is probably unstable at 0 K, and these numbers are for the undistorted form.", "The band edges are HSE06's, by our DFT code, 6.3 eV apart. Aligned by the mean electrostatic potential, HSE06's valence-band top lies 0.78 eV below r²SCAN's, and its conduction-band bottom 0.45 eV above r²SCAN's, whose gap is 5.11 eV with the supercell's settings. Unless it is said below, a deep level stays put while those edges move, so its depth changes by that edge's shift.", "The defect's levels aren't settled, since at a charge of −1 and −4 the whole cell rearranged. Started from the same rearrangement, the perfect supercell gains nothing that matters in PBEsol, so the rearrangement is the defect's own, and reaches too far for this cell.", "The study goes on without counting those runs of the defect, so none of the numbers below is settled. That leaves no calculated state at a charge of −4, though one there may be stable. It may lie far lower, so any formation energy below may be far too high, and any charge beyond those that were calculated is a guess. As the Fermi level rises through the gap, the defect's charge goes from +4 to +3, then +2, then +1, then 0, then −2, then −3. (+4/+3) lies 0.08 eV above the valence-band top and 6.25 eV below the conduction-band bottom. (+3/+2) lies 1.68 eV above the valence-band top and 4.65 eV below the conduction-band bottom. (+2/+1) lies 2.14 eV above the valence-band top and 4.20 eV below the conduction-band bottom. (+1/0) lies 2.54 eV above the valence-band top and 3.80 eV below the conduction-band bottom. (0/−2) lies 2.76 eV above the valence-band top and 3.57 eV below the conduction-band bottom. It takes more than one electron at once, but there the charge −1 lies 0.04 eV higher, so near that a negative U isn't shown. (−2/−3) lies 3.61 eV above the valence-band top and 2.73 eV below the conduction-band bottom.", "At a charge of −3, with one unpaired electron and 60% of the atoms' spin on one O, its 4 nearest O (at first 1.72 to 1.76 Å away) move by up to 0.3 Å outwards and 0.2 Å inwards. At a charge of −2, one O atom nearby moves 1.5 Å, and then has 1 O at 1.43 Å. At a charge of 0, one O atom nearby moves 1.6 Å, into the empty site, and then has 2 O at 1.44 Å. At a charge of +1, with one unpaired electron and 85% of the atoms' spin on three O, one O atom nearby moves 1.6 Å, into the empty site, and then has 2 O at 1.37 Å. At a charge of +2, one O atom nearby moves 1.6 Å, into the empty site, and then has 2 O at 1.43 Å, while one other O atom moves 1.1 Å towards the site, and 4 atoms have between them formed 3 O–O bonds of 1.43 Å.", "Formation energy, not settled: 4.90 eV with the Fermi level in mid-gap (−0.72 eV at the valence-band top and −4.16 eV at the conduction-band bottom), under the conditions of growth that favour the defect most, with a chemical potential, counted from the element at 0 K, of −3.25 eV for Ge, in equilibrium with O₂ gas at 1000 K and 1 bar and solid GeO₂ from the Materials Project. Under the conditions that favour it least, it costs 3.25 eV more. Where the energy is below zero, the defect would form until it had moved the Fermi level. These energies put the crystal 3 meV per atom above its competing phases of other formulas, which is within the functional's error, so it is taken as level with them, which narrows the chemical potentials' range or fixes them.", "At a charge of 0 the defect can capture an electron from the conduction-band bottom, which frees 3.53 eV. Its luminescence isn't settled, since its levels aren't, so these numbers are only for information. The atoms then rearrange, by 11.5 amu^½ Å in mass-weighted distance, and give 3.37 eV to phonons, so the emission peaks at 0.16 eV. Of that relaxation, 0.37 eV is the correction for the cell's size, mostly for the ions' polarisation beyond it. The motion and its forces are only those within the cell. An atom moves by 1.5 Å or more, so that distance is too long if a like site lies nearer. By the forces that set off that motion, the phonons' mean energy is 27 meV, and so the Huang–Rhys factor is 126. That makes the band 0.71 eV wide at half its height in the cold, and 1.03 eV at 300 K. The two states' parabolas cross 0.00 eV up, which is the classical barrier to capture without light. Any error in HSE06's gap passes into these energies. This capture is at the level (0/−1), 2.80 eV above the valence-band top and 3.53 eV below the conduction-band bottom. That isn't among the levels above, since the state at a charge of −1 misses being stable by 0.04 eV where it comes nearest. In that state, with one unpaired electron and 94% of the atoms' spin on two O, one O atom nearby moves 1.6 Å, and then has 1 O at 1.33 Å.", "At a charge of +4, 0, −1, −2 and −4 at least one starting structure didn't settle, or rearranged the whole cell, and is left out. At a charge of −2 or above, the vacancy's holes can bond the anions around it in many ways. So further starting structures brought those anions together, or moved one towards the empty site. The most promising new structures, if any, were also relaxed in r²SCAN, and count where it finds them clearly lower. A still lower one isn't ruled out. That near the valence-band top, and at so high a charge, (+4/+3) may not lie in the gap at all, given the error of the correction for the cell's size.", "These further numbers aren't settled. States at a charge of −1 and −4 aren't counted, since the whole cell rearranged. If they are counted, then by r²SCAN's own states, at +4, +3, +2, +1, 0, −1, −2, −3 and −4, (+1/−1) lies 2.52 eV above the valence-band top, and (−1/−4) lies 2.89 eV above the valence-band top. The formation energy in mid-gap is then 4.23 eV, under the conditions of growth that favour the defect most.", "The remaining notes are on the crystal's structure and ground state.", "The crystal lies 11 meV per atom above another structure of this formula, one from the Materials Project in space group Fd-3m."]}, "run_times": {"this_property": ["Our DFT code, r²SCAN single point (11 atoms, 80 k-points): 5 s on 4 vCPUs (AMD EPYC).", "Our DFT code, HSE06 single point with band energies (11 atoms, 48 k-points, bands at 2 k-points): 27 s on 16 vCPUs (AMD EPYC).", "Our DFT code, r²SCAN single point with band energies (11 atoms, 144 k-points, bands at 4 k-points): 7 s on 4 vCPUs (AMD EPYC).", "Our DFT code, r²SCAN DFPT Γ-point phonons, permittivity and Born charges with their ground state (11 atoms, 80 k-points, further k-points of its own for the field's response): 20 s on 16 vCPUs (AMD EPYC).", "pydefect, finite-size charge corrections, 65 runs: 1 to 4 s each on 4 vCPUs, summing to 2.6 min.", "Its runs, timed or not, include those on the perfect crystal, and any on an element, but not those behind its hull of competing phases."]}}